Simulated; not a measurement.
{"formula": "Mg2Ag5Ga5", "space_group": "C2/m", "property": "relaxed structure and formation energy", "method": {"name": "r²SCAN", "program": "dft", "known_error": "On alloys and other crystals with few anions or none in our tests, it missed measured formation enthalpies by 0.05 eV per atom and volumes by 1.5% on average. Its competing phases and elements may have used any of our builds. Put on one zero, their energies agreed within 0.13 meV per atom in nine of ten, but about one magnetic run in fifty ended in another state."}, "notes": ["A learned potential took the relaxation's first steps, and DFT finished it. No distortion of lower symmetry was looked for, except any that an order of spins or orbitals brings, so the crystal may be unstable against one.", "The hull is built from a list of measured and predicted phases of these elements, in the same method. Most of those were relaxed by a learned potential and then loosely by DFT, which in a few left the potential's cell as it was.", "In our tests the cohesive energies of 22 transition metals missed by 0.4 eV per atom on average, and a compound carries its elements' errors in proportion.", "The states at the Fermi level are averaged over about 0.1 eV.", "A label such as Ag1 counts that element's sites, in the structure's order.", "The formation energy is relative to hcp Mg, fcc Ag and α-Ga.", "Our list of phases has no other structure of this formula, so none was compared."], "values": {"formation_energy_eV_per_atom": -0.027, "energy_above_hull_meV_per_atom": 60, "cohesive_energy_eV_per_atom": 2.69, "band_gap_eV": 0.0, "states_at_fermi_level_per_eV_per_atom": 0.32, "unenhanced_sommerfeld_coefficient_mJ_per_K2_per_mol_of_atoms": 0.75, "density_g_per_cm3": 7.5, "volume_Å3_per_atom": 17.28, "magnetic_order": "none", "dimensions_of_bonding": 3, "is_polar": false, "nearest_neighbours_Å": {"Ag–Ga": 2.83, "Mg–Ag": 2.87}, "neighbours": {"Mg": "5 Ag (1 at 2.87, 3 at 2.88 and 1 at 2.89 Å) and 7 Ga at 2.90 to 3.01 Å [cuboctahedron]", "Ag1": "8 Ga (4 at 2.85 and 4 at 2.95 Å), 2 Mg at 2.89 Å and 2 Ag at 2.90 Å [cuboctahedron]", "Ag2": "5 Ga (1 at 2.83, 2 at 2.88 and 2 at 2.89 Å), 2 Mg at 2.87 and 2.88 Å and 5 Ag (2 at 2.91, 2 at 2.96 and 1 at 2.98 Å) [cuboctahedron]", "Ag3": "6 Ga at 2.83 to 2.93 Å, 2 Mg at 2.88 Å and 4 Ag (1 at 2.90, 2 at 2.96 and 1 at 2.98 Å) [cuboctahedron]", "Ga1": "6 Ag (4 at 2.88 and 2 at 2.93 Å), 4 Mg at 2.90 Å and 2 Ga at 2.92 Å [cuboctahedron]", "Ga2": "5 Ag (1 at 2.83, 2 at 2.85 and 2 at 2.89 Å), 4 Ga (1 at 2.83, 1 at 2.94 and 2 at 2.98 Å) and 3 Mg (2 at 2.91 and 1 at 3.01 Å) [cuboctahedron]", "Ga3": "7 Ag at 2.83 to 2.95 Å, 3 Ga (1 at 2.83, 1 at 2.92 and 1 at 2.94 Å) and 2 Mg at 2.94 Å [cuboctahedron]"}, "lowest_mixture_of_other_formulas": [{"formula": "Mg2Ga5", "space_group": "I4/mmm", "share_of_atoms": 0.438, "formation_energy_eV_per_atom": -0.137, "structure_is_from": "the Materials Project"}, {"formula": "Ag7Ga2", "space_group": "P-62m", "share_of_atoms": 0.375, "formation_energy_eV_per_atom": -0.014, "structure_is_by_analogy": true}, {"formula": "Mg2Ag6Ga", "space_group": "P4_2/mnm", "share_of_atoms": 0.188, "formation_energy_eV_per_atom": -0.114, "structure_is_from": "Alexandria"}], "energy_above_that_mixture_meV_per_atom": 60}, "structure": {"cell": {"a": 12.198, "b": 4.112, "c": 9.18, "beta": 115.73}, "sites": [["Mg", "4i", 0.0808, 0, 0.7472], ["Ag", "2a", 0, 0, 0], ["Ag", "4i", 0.1659, 0, 0.5007], ["Ag", "4i", 0.2511, 0, 0.2419], ["Ga", "2d", 0, 0.5, 0.5], ["Ga", "4i", 0.3396, 0, 0.0036], ["Ga", "4i", 0.4076, 0, 0.745]], "relaxed_in": "r²SCAN", "before_relaxation": {"source": "a calculated one from the Alexandria database", "space_group": "C2/m", "cell": {"a": 12.241, "b": 4.178, "c": 9.328, "beta": 115.46}, "sites": [["Mg", "4i", 0.0808, 0, 0.7471], ["Ag", "2a", 0, 0, 0], ["Ag", "4i", 0.1654, 0, 0.501], ["Ag", "4i", 0.2525, 0, 0.2415], ["Ga", "2d", 0, 0.5, 0.5], ["Ga", "4i", 0.3408, 0, 0.0035], ["Ga", "4i", 0.4056, 0, 0.7418]]}}, "notes_on_the_results": {"notes": ["No lower state came from starting with parallel spins."]}, "run_times": {"relaxation_and_ground_state": ["The learned potential PET-MAD, first guess at the structure, which DFT may not use (12 atoms): 16 s on 4 vCPUs (AMD EPYC).", "r²SCAN single point, 2 runs (12 atoms): 17 s (48 k-points, spin-polarised) and 21 s (144 k-points, light settings) on 4 vCPUs (Intel Xeon).", "r²SCAN single point, 3 runs (12 atoms): from 6 s to 11 s (both of those: 144 k-points, spin-polarised, light settings) on 16 vCPUs, summing to 25 s.", "r²SCAN relaxation, 2 runs (12 atoms): 15 s (200 k-points, 7 steps) and 29 s (480 k-points, 5 steps) on 16 vCPUs (AMD EPYC).", "r²SCAN single point with band energies (12 atoms, 240 k-points, bands at 315 k-points): 24 s on 16 vCPUs (Intel Xeon).", "Together these used 28 vCPU-minutes."]}}